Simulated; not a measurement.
{"formula": "Y2Mn4Al3C3", "space_group": "C2/c", "property": "relaxed structure and formation energy", "method": {"name": "r²SCAN", "program": "dft", "known_error": "On magnetic metals in our tests, it missed measured formation enthalpies by 0.08 eV per atom and volumes by 2% on average. Its competing phases and elements may have used any of our builds. Put on one zero, their energies agreed within 0.13 meV per atom in nine of ten, but about one magnetic run in fifty ended in another state."}, "notes": ["A learned potential took the relaxation's first steps, and DFT finished it. No distortion of lower symmetry was looked for, except any that an order of spins or orbitals brings, so the crystal may be unstable against one.", "The hull is built from a list of measured and predicted phases of these elements, in the same method. Most of those were relaxed by a learned potential and then loosely by DFT, which in a few left the potential's cell as it was.", "In our tests the cohesive energies of 22 transition metals missed by 0.4 eV per atom on average, and a compound carries its elements' errors in proportion.", "The states at the Fermi level are averaged over about 0.1 eV.", "A label such as Mn1 counts that element's sites, in the structure's order.", "Our list of phases has no other structure of this formula, so none was compared.", "r²SCAN can give a metal moments that are too large, or that the real one lacks, and can choose the wrong order."], "values": {"formation_energy_eV_per_atom": -0.356, "energy_above_hull_meV_per_atom": 17, "cohesive_energy_eV_per_atom": 4.92, "band_gap_eV": 0.0, "states_at_fermi_level_per_eV_per_atom": 0.49, "unenhanced_sommerfeld_coefficient_mJ_per_K2_per_mol_of_atoms": 1.14, "density_g_per_cm3": 5.13, "volume_Å3_per_atom": 13.88, "magnetic_order": "antiferromagnetic", "kind_of_order_is_decided_in_this_method": true, "net_moment_μB_per_formula_unit": 0.0, "dimensions_of_bonding": 3, "is_polar": false, "nearest_neighbours_Å": {"Mn–C": 1.96, "Y–C": 2.41, "Al–Al": 2.68}, "neighbours": {"Y": "3 C (1 at 2.41, 1 at 2.47 and 1 at 2.48 Å), 8 Mn at 3.08 to 3.21 Å, 6 Al at 3.17 to 3.27 Å and 2 Y at 3.53 and 3.55 Å", "Mn1 and Mn2": "3 C at 1.96 to 2.05 Å, 5 Mn at 2.69 to 3.18 Å, 3 Al at 2.78 to 2.84 Å and 4 Y at 3.08 to 3.21 Å", "Al1 and Al2": "4 Al at 2.68 to 2.70 Å, 4 Mn at 2.78 to 2.84 Å and 4 Y at 3.17 to 3.27 Å", "C1 and C2": "4 Mn at 1.96 to 2.05 Å and 2 Y at 2.41 to 2.48 Å [CMn₄Y₂ octahedron, angles 84 to 105°]"}, "lowest_mixture_of_other_formulas": [{"formula": "MnAl", "space_group": "P4/mmm", "share_of_atoms": 0.436, "formation_energy_eV_per_atom": -0.324, "structure_is_from": "the Materials Project"}, {"formula": "Y11Mn12C18", "space_group": "I-43m", "share_of_atoms": 0.325, "formation_energy_eV_per_atom": -0.371, "structure_is_by_analogy": true}, {"formula": "Y12Mn5C15", "space_group": "P-62m", "share_of_atoms": 0.127, "formation_energy_eV_per_atom": -0.444, "structure_is_from": "the Materials Project"}, {"formula": "Y2Al2C3", "space_group": "R-3m", "share_of_atoms": 0.111, "formation_energy_eV_per_atom": -0.486, "structure_is_from": "our own calculations"}], "energy_above_that_mixture_meV_per_atom": 17}, "structure": {"cell": {"a": 9.346, "b": 5.361, "c": 13.644, "beta": 102.97}, "sites": [["Y", "8f", 0.0406, 0.0795, 0.8828], ["Mn", "8f", 0.1093, 0.4067, 0.0743], ["Mn", "8f", 0.2305, 0.4238, 0.4261], ["Al", "4e", 0, 0.4237, 0.25], ["Al", "8f", 0.2478, 0.165, 0.25], ["C", "4c", 0.25, 0.25, 0], ["C", "8f", 0.0924, 0.2777, 0.4996]], "relaxed_in": "r²SCAN", "before_relaxation": {"source": "a calculated one from the Open Quantum Materials Database", "space_group": "C2/c", "cell": {"a": 9.158, "b": 5.32, "c": 13.306, "beta": 103.21}, "sites": [["Y", "8f", 0.0396, 0.0798, 0.8806], ["Mn", "8f", 0.1056, 0.4038, 0.0692], ["Mn", "8f", 0.2338, 0.4209, 0.4306], ["Al", "4e", 0, 0.4191, 0.25], ["Al", "8f", 0.2489, 0.165, 0.2489], ["C", "4c", 0.25, 0.25, 0], ["C", "8f", 0.0915, 0.2753, 0.5]]}}, "notes_on_the_results": {"notes": ["Through its 3 C, Y shares edges with 1 Y and 2 Mn, and corners with 1 Y (Y–C–Y 180°) and 8 Mn. Through its 3 C, each Mn shares edges with 1 Y and 2 Mn, and corners with 4 Y and 5 Mn (Mn–C–Mn 96 to 180°). That count leaves out Al.", "The formation energy is relative to hcp Y (ferromagnetic in r²SCAN, unlike the real metal; the moments lower that metal by about 40 meV per Y atom), antiferromagnetic δ-Mn (lower in r²SCAN than its usual form), fcc Al and graphite.", "The relaxed crystal is itself among the listed phases, one from OQMD."]}, "run_times": {"relaxation_and_ground_state": ["The learned potential PET-OMat, first guess at the structure, which DFT may not use (24 atoms): 9 s on 4 vCPUs (AMD EPYC).", "r²SCAN single point, 64 runs: from 7 s (24 atoms, 36 k-points, spin-polarised) to 2.1 min (24 atoms, 270 k-points, spin-polarised) on 16 vCPUs, summing to 45 min.", "r²SCAN relaxation, 7 runs (24 atoms): from 21 s (120 k-points, 6 steps) to 1.7 min (120 k-points, spin-polarised, 6 steps) on 16 vCPUs (AMD EPYC), summing to 7.3 min.", "r²SCAN single point with band energies (24 atoms, 288 k-points, bands at 215 k-points, spin-polarised): 3.5 min on 16 vCPUs (AMD EPYC).", "Together these used 15 vCPU-hours."]}}